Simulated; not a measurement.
{"formula": "La3Rh2Pt2Ge4", "space_group": "Immm", "property": "relaxed structure and formation energy", "method": {"name": "r²SCAN", "program": "dft", "known_error": "On alloys and other crystals with few anions or none in our tests, it missed measured formation enthalpies by 0.05 eV per atom and volumes by 1.5% on average. Its competing phases and elements may have used any of our builds. Put on one zero, their energies agreed within 0.13 meV per atom in nine of ten, but about one magnetic run in fifty ended in another state."}, "notes": ["A learned potential took the relaxation's first steps, and DFT finished it. No distortion of lower symmetry was looked for, except any that an order of spins or orbitals brings, so the crystal may be unstable against one.", "The values with spin–orbit coupling rest on a further run, with no atom moved. All the others leave it out.", "The hull is built from a list of measured and predicted phases of these elements, in the same method. Most of those were relaxed by a learned potential and then loosely by DFT, which in a few left the potential's cell as it was.", "In our tests the cohesive energies of 22 transition metals missed by 0.4 eV per atom on average, and a compound carries its elements' errors in proportion.", "The states at the Fermi level are averaged over about 0.1 eV.", "A label such as La1 counts that element's sites, in the structure's order.", "The formation energy is relative to double hcp La, fcc Rh, fcc Pt and diamond Ge.", "Our list of phases has no other structure of this formula, so none was compared."], "values": {"formation_energy_eV_per_atom": -1.115, "energy_above_hull_meV_per_atom": 0, "cohesive_energy_eV_per_atom": 5.62, "band_gap_eV": 0.0, "states_at_fermi_level_per_eV_per_atom": 0.55, "unenhanced_sommerfeld_coefficient_mJ_per_K2_per_mol_of_atoms": 1.29, "density_g_per_cm3": 9.44, "volume_Å3_per_atom": 20.84, "magnetic_order": "none", "formation_energy_with_spin_orbit_eV_per_atom": -1.11, "band_gap_with_spin_orbit_eV": 0.0, "states_at_fermi_level_with_spin_orbit_per_eV_per_atom": 0.53, "dimensions_of_bonding": 3, "is_polar": false, "nearest_neighbours_Å": {"Rh–Ge": 2.46, "Pt–Ge": 2.5, "La–Ge": 3.22}, "neighbours": {"La1": "8 Ge at 3.27 Å and 4 Pt at 3.27 Å", "La2": "6 Ge (2 at 3.22 and 4 at 3.29 Å), 4 Pt at 3.24 Å and 4 Rh (2 at 3.35 and 2 at 3.39 Å) [1 more Ge at 3.89 Å]", "Rh": "4 Ge (2 at 2.46 and 2 at 2.52 Å), 4 Rh at 3.02 Å and 4 La (2 at 3.35 and 2 at 3.39 Å)", "Pt": "3 Ge (2 at 2.50 and 1 at 2.51 Å) and 6 La (4 at 3.24 and 2 at 3.27 Å)", "Ge1": "2 Pt at 2.50 Å, 1 Ge at 2.52 Å and 6 La (2 at 3.22 and 4 at 3.27 Å)", "Ge2": "4 Rh (2 at 2.46 and 2 at 2.52 Å), 1 Pt at 2.51 Å and 4 La at 3.29 Å [1 more La at 3.89 Å]"}, "lowest_mixture_of_other_formulas": [{"formula": "LaPtGe", "space_group": "I4_1md", "share_of_atoms": 0.545, "formation_energy_eV_per_atom": -1.206, "structure_is_from": "the Materials Project"}, {"formula": "LaRh2Ge2", "space_group": "I4/mmm", "share_of_atoms": 0.455, "formation_energy_eV_per_atom": -0.967, "structure_is_from": "the Materials Project"}], "energy_above_that_mixture_meV_per_atom": -18}, "structure": {"cell": {"a": 4.201, "b": 4.328, "c": 25.213}, "sites": [["La", "2a", 0, 0, 0], ["La", "4j", 0.5, 0, 0.3535], ["Rh", "4i", 0, 0, 0.2499], ["Pt", "4j", 0.5, 0, 0.0994], ["Ge", "4i", 0, 0, 0.45], ["Ge", "4j", 0.5, 0, 0.1991]], "relaxed_in": "r²SCAN", "before_relaxation": {"source": "a calculated one from the Open Quantum Materials Database", "space_group": "Immm", "cell": {"a": 4.171, "b": 4.363, "c": 25.466}, "sites": [["La", "2a", 0, 0, 0], ["La", "4j", 0.5, 0, 0.3528], ["Rh", "4i", 0, 0, 0.2506], ["Pt", "4j", 0.5, 0, 0.0991], ["Ge", "4i", 0, 0, 0.4504], ["Ge", "4j", 0.5, 0, 0.1984]]}}, "notes_on_the_results": {"notes": ["The relaxed crystal is itself among the listed phases, one from OQMD.", "No lower state came from starting with parallel or opposed spins."]}, "run_times": {"relaxation_and_ground_state": ["The learned potential PET-MAD, first guess at the structure, which DFT may not use (11 atoms): 18 s on 4 vCPUs (AMD EPYC).", "r²SCAN single point, 8 runs (11 atoms): from 14 s (49 k-points, spin-polarised) to 36 s (400 k-points) on 4 vCPUs (AMD EPYC), summing to 3.1 min.", "r²SCAN single point, 4 runs (22 atoms, spin-polarised, light settings): from 19 s (72 k-points) to 37 s (100 k-points) on 16 vCPUs (AMD EPYC), summing to 1.9 min.", "r²SCAN relaxation (11 atoms, 200 k-points, 6 steps): 16 s on 16 vCPUs (AMD EPYC).", "r²SCAN single point with band energies (11 atoms, 200 k-points, bands at 174 k-points): 18 s on 16 vCPUs (AMD EPYC).", "r²SCAN single point with density of states (11 atoms, 147 k-points, 1,176-point k-mesh for the density of states): 17 s on 16 vCPUs (AMD EPYC).", "r²SCAN+SOC single point with density of states (11 atoms, 147 k-points, 1,176-point k-mesh for the density of states): 69 s on 16 vCPUs (AMD EPYC).", "Together these used 76 vCPU-minutes."]}}